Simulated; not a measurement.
{"formula": "La6Pd5Pt", "space_group": "Immm", "property": "orbital make-up of the electronic states", "method": {"name": "r²SCAN, with Löwdin's projections of the states", "program": "our DFT code", "known_error": "In our tests on 61 crystals, our DFT code and VASP agreed within 0.05 eV on a centre and 1 point on a share nine times in ten, but another choice of orbitals often changes a share by 10 to 60% of itself, and typically moves a centre by 0.1 eV, or by 0.3 for an early metal's d and 0.7 for a metal's p."}, "notes": ["Our DFT code projects the states on free atoms' orbitals, made orthogonal by Löwdin's method, and our own script averages over energy, so counts and shares are approximate.", "A shell's centre is the mean energy of the middle 80% of its filled states, over all its element's atoms, and its marks are the means around their 10% and 90% points. Its count includes its share of the bonds, so a formally empty shell has one too.", "Energies are from the Fermi level, and states are counted down to −12 eV, or −17 for La 5d. A shell may have gaps between its marks, so its centre is a mean and needn't be a level. Weight in a distant band can pull a mark far out, and the centre too.", "Densities of states are of both spins, and are converged to about 5%, except beside narrow peaks and in dips. Those at the Fermi level are averaged over about 0.1 eV, so beside a steep edge they take in its tail.", "The rest of the states lies in shells that aren't named, such as most elements' outer s, or in no orbital, as between the atoms. Most metals' empty p shells aren't projected on, so their neighbours' counts and shares take in part of that weight.", "The d shell of La is wide enough to take in part of the neighbours' states, so its weight in the filled states and at the Fermi level can be too high.", "The f shell of La is empty in the free atom, so its count is mixed in from other states, and its weight in the filled states and at the Fermi level depends much on the projection.", "These states are calculated without spin–orbit coupling, which would split Pt 5d."], "structure": {"cell": {"a": 5.177, "b": 7.334, "c": 15.588}, "sites": [["La", "4g", 0, 0.2546, 0], ["La", "8l", 0, 0.2476, 0.3353], ["Pd", "2b", 0, 0.5, 0.5], ["Pd", "4i", 0, 0, 0.1651], ["Pd", "4j", 0.5, 0, 0.3259], ["Pt", "2c", 0.5, 0.5, 0]], "relaxed_in": "r²SCAN", "starting_structure": "a calculated one from the Alexandria database"}, "values": {"filled_shells": {"La 5d": {"electrons_per_atom": 2.1, "centre_eV": -2.46, "lower_mark_eV": -4.2, "upper_mark_eV": -0.3}, "La 4f": {"electrons_per_atom": 0.2, "centre_eV": -2.3, "lower_mark_eV": -3.9, "upper_mark_eV": -0.2}, "Pd 4d": {"electrons_per_atom": 9.2, "centre_eV": -3.28, "lower_mark_eV": -3.9, "upper_mark_eV": -2.4}, "Pt 5d": {"electrons_per_atom": 8.9, "centre_eV": -3.52, "lower_mark_eV": -4.1, "upper_mark_eV": -2.5}}, "states_at_the_fermi_level_per_eV_per_atom": 0.78, "mean_states_per_eV_per_atom_in_ranges_from_the_fermi_level": {"−1.5 to 0 eV": 0.4, "−0.3 to 0 eV": 0.64, "0 to 0.3 eV": 0.93, "0 to 1.5 eV": 1.18}, "shares_at_the_fermi_level_percent": {"La 5d": 61, "Pd 4d": 10, "La 4f": 7, "Pt 5d": 2, "the rest": 21}, "states_at_the_fermi_level_per_eV_per_atom_of_its_element": {"La 5d": 0.95, "La 4f": 0.11, "Pd 4d": 0.18, "Pt 5d": 0.18}}, "ground_state": {"method": "r²SCAN", "program": "our DFT code", "energy_above_hull_meV_per_atom": 83, "magnetic_order": "none"}, "notes_on_the_results": {"notes": ["Within 1.5 eV of the Fermi level the density of states, per eV and atom and averaged over about 0.1 eV, is highest (1.75) at the upper end of that range. Within 1.5 eV of the Fermi level it is lowest (0.11) at −1.20 eV."]}, "run_times": {"this_property": ["Our DFT code, r²SCAN single point with density of states (12 atoms, 7×7×7 k-mesh, 14×14×14 k-mesh for the density of states): 2.1 min on 16 vCPUs (Intel Xeon)."]}}